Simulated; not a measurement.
{"formula": "Lu5Si3C", "space_group": "P6_3/mcm", "property": "electric field gradients and quadrupole couplings", "method": {"name": "r²SCAN", "program": "dft", "known_error": "In our tests on 74 crystals, 83 quadrupole couplings of various elements lay typically 10% from the measured ones, and within 25% four times in five, though small ones can be far off."}, "notes": ["The gradients are for atoms at rest. Vzz is the tensor's principal value of largest size. A coupling is the size of eQVzz/h, for the isotope's tabulated quadrupole moment Q (Stone, IAEA, INDC(NDS)-0833, 2021). A site's number counts its element's sites in the structure's order.", "Spin–orbit coupling is left out, which can move the gradients at and beside Lu. In our tests it moved some heavy elements' by next to nothing, and Bi's in Bi₂Se₃ by over half."], "caution": "Some of these results are doubtful; see the notes after them.", "values": {"sites": {"Lu1": {"Vzz_1e21_V_per_m2": -2.19, "asymmetry": 0.0, "Vzz_axis": "along c (towards a neighbouring Lu)", "isotope": "175Lu", "quadrupole_coupling_size_MHz": 184, "highest_NQR_line_MHz": 39.5}, "Lu2": {"Vzz_1e21_V_per_m2": -15.6, "asymmetry": 0.24, "Vzz_axis": "at right angles to c", "isotope": "175Lu", "quadrupole_coupling_size_MHz": 1314, "highest_NQR_line_MHz": 280}, "Si": {"Vzz_1e21_V_per_m2": 3.8, "asymmetry": 0.26}, "C": {"Vzz_1e21_V_per_m2": -0.9, "asymmetry": 0.0}}}, "structure": {"cell": {"a": 8.191, "c": 6.208}, "sites": [["Lu", "4d", "1/3", "2/3", 0], ["Lu", "6g", 0.2225, 0, 0.25], ["Si", "6g", 0.5906, 0, 0.25], ["C", "2b", 0, 0, 0]], "relaxed_in": "r²SCAN", "starting_structure": "a calculated one from the Materials Project"}, "ground_state": {"method": "r²SCAN", "program": "dft", "energy_above_hull_meV_per_atom": 29, "magnetic_order": "none"}, "notes_on_the_results": {"notes": ["At Si and C, a coarser mesh of k-points may change the gradient by up to a quarter, or by 0.04 × 10²¹ V/m² where it is small."]}, "run_times": {"this_property": ["r²SCAN single point with electric field gradients (18 atoms, 640 k-points): 26 s on 16 vCPUs (AMD EPYC).", "r²SCAN single point with electric field gradients (18 atoms, 288 k-points): 55 s on 4 vCPUs (AMD EPYC).", "Together these used 11 vCPU-minutes."]}}